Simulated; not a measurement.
{"formula": "Ca3VBr8", "space_group": "R-3m", "property": "altermagnetism and spin splitting", "method": {"name": "r²SCAN+U+rVV10 (U = 1 eV on V)", "program": "dft", "known_error": "Its classing of a given order agreed with a second analysis for all 137 antiferromagnets in our tests, so it is as sure as the calculated order and structure."}, "notes": ["These values belong to the calculated collinear order, which may well not be the real one, and another order would have others.", "The remaining notes are on the crystal's structure and ground state.", "In our tests on five chlorides and bromides, the gap in r²SCAN with a U was up to 1.5 eV too narrow.", "r²SCAN+U+rVV10 can choose the wrong magnetic order, or give one to a crystal that really has none."], "caution": "The crystal's structure or ground state is in some doubt; see the notes after the results.", "values": {"is_altermagnet": false, "largest_spin_moment_within_a_sphere_μB": 2.62}, "structure": {"cell": {"a": 8.222, "c": 18.825}, "sites": [["Ca", "9d", 0.5, 0, 0.5], ["V", "3b", 0, 0, 0.5], ["Br", "6c", 0, 0, 0.2508], ["Br", "18h", 0.1557, 0.8443, 0.5814]], "relaxed_in": "r²SCAN+U+rVV10 (U = 1 eV on V)", "starting_structure": "a calculated one from the Alexandria database"}, "ground_state": {"method": "r²SCAN+U+rVV10", "program": "dft", "energy_above_hull_meV_per_atom": 17, "magnetic_order": "antiferromagnetic", "kind_of_order_is_decided_in_this_method": false}, "notes_on_the_results": {"notes": ["In the calculated order, spins are opposed in 2/3 of the V–V pairs at 7.87 Å and in 2/3 at 8.22 Å. The real crystal's pattern can be another.", "It isn't an altermagnet, since a translation takes one spin's atoms to the other's, which makes the two spins' bands the same at every k-point. None of the orders that were searched is one.", "The remaining notes are on the crystal's structure and ground state.", "The magnetic order is undecided, since the lowest states are too close to rank with confidence. The spins lie 7.9 Å or more apart and hardly couple, so they would be paramagnetic at all but the lowest temperatures.", "The gap depends on the order: in r²SCAN+U+rVV10 and on the same k-points, another state, with a net moment of 3.0 μB per formula unit, has a gap that is 0.10 eV narrower."]}}